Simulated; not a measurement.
{"what": "The passage of one Pd atom through monolayer 1T-TiS₂ with two S vacancies, one in each face and as close as they can be.", "series": ["Metals through monolayer 1T-TiS₂ with two S vacancies, one in each face and as close as they can be (the metal changes)", "Pd through openings in monolayer 1T-TiS₂ (the opening changes)", "Pd through sheets with two chalcogen vacancies, one in each face and as close as they can be (the sheet changes)"], "method": "Plane-wave PAW DFT in our DFT code, with a smooth cutoff about 390 eV, Gaussian smearing of 0.05 eV, a dipole correction and a search for lower electronic states at each minimum and top. Structures, and every value that names no other method, are from r²SCAN+rVV10 on a shifted 2×2 k-mesh, at its own lattice constant. The values of HSE06+rVV10, rev-vdW-DF2, RPBE are single points at those structures, and not their own minima or saddles. HSE06's rVV10 has our DFT code's own fitted damping. RPBE has no dispersion. Each value under energies includes the change that r²SCAN+rVV10 gave on a shifted 4×4 k-mesh. The periodic cell is neutral, with one guest, and the sheet free-standing, with no substrate, metal film or field. Energies are static, with no zero-point or thermal terms, and with collinear spin and no spin–orbit coupling.", "search": "The learned potential PET-MAD-S 1.6 proposed the structures: it dropped the atom on up to ten spots of each face (or of one, where they're alike) and put it at 16 random places in the sheet, all within 3.2 Å of the defect's middle, and relaxed 11 ways through, of which 1 had its minima relaxed in DFT. The minima and tops given here were then relaxed in r²SCAN+rVV10, with every atom free and the cell fixed, the tops by a climbing elastic band. The atom was also dropped into the widest channel, and straight over the potential's best landing, in r²SCAN+rVV10 itself. The path is the lowest over all those hops, which may be joined through copies by symmetry. Hops that looked far lower than the highest weren't climbed. No path was tried on which the atom stays behind in place of one of the sheet's, so a lower route may exist. The landings and the path were chosen on the coarser k-mesh. In choosing the deepest minimum, one more within 0.15 eV of the lowest was also compared on the finer one.", "lab_check": "The barriers are unchecked, as we found no measured one for a metal's passage through a known opening. Against related measurements, mostly on supported sheets or bulk crystals, r²SCAN+rVV10 missed two of our marks. Taking a top under the free atom's energy plus 0.3 eV as passable, it gave 4 of 5 reported outcomes (3 of them inferred with DFT's help), but not the only one that was blocked, Au at bilayer silica. For K on graphene it gave a binding 46% (0.46 eV) stronger, and a height just over 7% lower, than those on graphite, against marks of 25% and 7%. It met our marks on 6 bond lengths in graphene's holes (1.2% off on average; 4 are EXAFS fits of N-doped carbon powders) and on adatoms' sites and magnetism (5 of 6 right, but not Co's site).", "known_errors": "The search can miss a lower path or minimum. A second one, with other random starts and twice the effort, moved 5 of 58 random cases' barriers by over 0.1 eV: one down by 0.4 eV (53%), and four up by 8 to 14%. Another learned potential led DFT to a barrier over 0.1 eV lower in 2 of 27 (by 4 to 5%), and to such a deeper minimum in 1 of 28 (by 7% of its binding). Cells about twice as large moved 10 barriers by 0.05 eV on average (1.5% of their mean, but 45% of the smallest), and their binding energies by up to 7%, though the cases that depend most on the k-mesh weren't among them. In 4 cases VASP, on the same structures, differed by up to 0.02 eV in the barrier (at most 8%) and up to 0.13 eV in the binding energy (29% of that one).", "definitions": "A minimum counts if the guest has pulled none of the sheet's atoms from its place and lies within 4.0 Å of the defect's axis, or else only where no other was found. A landing is the lowest such one that an atom dropped from that side relaxed into, which can lie within the sheet, or at which the proposed paths stopped at over 1.9 Å from the middle on that side, if the way from there has the same top. A barrier is the path's top over that landing, so it leaves out the energy to get away again afterwards. The binding energy is the free atom's and the empty sheet's, less that of the deepest minimum that counts, which needn't lie on the path. A height is over the sheet's middle plane, as that lies about the atom. The solid metal is fcc Pd.", "empty_sheet": {"cell": "Ti16S30", "unstrained_lattice_constant_A": 3.411, "faces_are_alike": true, "widest_straight_channel_radius_to_the_nuclei_A": 2.22, "cell_moment_muB": {"r²SCAN+rVV10": 4.0, "HSE06+rVV10": 4.0, "rev-vdW-DF2": 3.29, "RPBE": 3.78}, "work_function_of_the_upper_face_eV": 5.61, "about": "This is the lowest form that was found from starts near the plain cut. One whose atoms have hopped to other sites could be lower.", "largest_move_as_the_opening_relaxed_A": 0.51}, "free_atom_moment_muB": {"r²SCAN+rVV10": 0.0, "HSE06+rVV10": 0.0, "rev-vdW-DF2": 0.0, "RPBE": 0.0}, "outcome": "A trap lies on the path, out of which the atom has to climb about 0.6 eV in r²SCAN+rVV10, more than the barrier from above. In r²SCAN+rVV10 the cell's moment is 2 μB at the upper landing and 4 at the top, so the barrier assumes that the spin changes freely on the way. In its deepest minimum the guest has opened a bond of the sheet, and pushed one S 1.9 Å from its site. That minimum still counts, as each atom keeps at least half of its bonds.", "energies": {"barrier_from_above_eV": {"r²SCAN+rVV10": 0.33, "HSE06+rVV10": 0.21, "rev-vdW-DF2": 0.35, "RPBE": 0.24}, "top_over_the_free_atom_eV": {"r²SCAN+rVV10": -3.47, "HSE06+rVV10": -2.9, "rev-vdW-DF2": -3.2, "RPBE": -2.3}, "top_over_the_deepest_minimum_eV": {"r²SCAN+rVV10": 0.58, "HSE06+rVV10": 0.59, "rev-vdW-DF2": 0.55, "RPBE": 0.55}, "top_over_the_solid_metal_eV": {"r²SCAN+rVV10": 0.97}, "deepest_minimum_over_an_adatom_on_the_perfect_sheet_eV": {"rev-vdW-DF2": -0.34, "RPBE": -0.34}, "top_over_an_adatom_on_the_perfect_sheet_eV": {"r²SCAN+rVV10": 0.22, "HSE06+rVV10": 0.23, "rev-vdW-DF2": 0.21, "RPBE": 0.21}}, "landing_from_above": {"height_A": 1.19, "nearest_neighbours_A": {"S": [2.39, 2.39], "Ti": [2.49, 2.49, 2.82]}, "guest_hirshfeld_moment_muB": 0.0, "guest_bader_charge_e": -0.52, "largest_move_of_a_sheet_atom_A": 0.37, "cell_moment_muB": {"r²SCAN+rVV10": 1.96, "HSE06+rVV10": 2.0, "rev-vdW-DF2": 1.17, "RPBE": 1.33}, "work_function_of_the_upper_face_eV": 5.54}, "deepest_minimum": {"height_A": 1.73, "nearest_neighbours_A": {"S": [2.37, 2.54], "Ti": [2.56, 2.68]}, "guest_hirshfeld_moment_muB": 0.0, "guest_bader_charge_e": 0.0, "sheet_bonds_opened": ["S–Ti from 2.51 to 4.09 Å"], "sheet_bonds_made": ["S–Ti from 4.42 to 2.47 Å"], "largest_move_of_a_sheet_atom_A": 1.94, "cell_moment_muB": {"r²SCAN+rVV10": 1.76, "HSE06+rVV10": 2.0, "rev-vdW-DF2": 1.15, "RPBE": 1.08}, "about_the_moments": "On so coarse a k-mesh a hybrid can give a sheet with little or no gap a false moment.", "work_function_of_the_upper_face_eV": 5.4}, "top_of_the_path": {"height_A": 1.47, "nearest_neighbours_A": {"S": [2.42], "Ti": [2.52, 2.63, 2.99]}, "guest_hirshfeld_moment_muB": 0.18, "guest_bader_charge_e": -0.25, "largest_move_of_a_sheet_atom_A": 0.47, "cell_moment_muB": {"r²SCAN+rVV10": 3.95, "HSE06+rVV10": 4.0, "rev-vdW-DF2": 2.75, "RPBE": 3.31}, "work_function_of_the_upper_face_eV": 5.49, "energy_of_bending_the_sheet_alone_eV": 0.59}, "path": {"about": "From above to below, in r²SCAN+rVV10, without the finer mesh. Energies count from the landing from above, and the images' include the smearing's entropy.", "steps": [{"minimum_eV": 0.0, "height_A": 1.19, "nearest_neighbours_A": {"S": [2.39, 2.39], "Ti": [2.49, 2.49, 2.82]}}, {"hop": "climbed", "top_eV": 0.33, "images_height_A": [1.19, 1.37, 1.47, 1.63, 1.73], "images_eV": [0.0, 0.02, 0.34, 0.03, -0.24], "images_cell_moment_muB": [2.0, 2.0, 4.0, 4.0, 4.0]}, {"minimum_eV": -0.24, "height_A": 1.73, "nearest_neighbours_A": {"S": [2.37, 2.54], "Ti": [2.56, 2.69]}}, {"hop": "climbed", "top_eV": 0.22, "images_height_A": [1.73, 1.7, 1.55, 1.17, 1.06, 0.92], "images_eV": [-0.24, -0.13, 0.05, 0.23, 0.21, 0.14], "images_cell_moment_muB": [4.0, 4.0, 2.0, 2.0, 2.0, 1.9]}, {"minimum_eV": 0.14, "height_A": 0.92, "nearest_neighbours_A": {"S": [2.44, 2.5], "Ti": [2.49, 2.56, 2.95]}}, {"hop": "climbed", "top_eV": 0.14, "images_height_A": [0.92, 0.87, 0.64, 0.89, 1.24], "images_eV": [0.14, 0.15, -0.04, -0.08, -0.12], "images_cell_moment_muB": [1.9, 2.0, 2.0, 2.0, 2.0]}, {"minimum_eV": -0.13, "height_A": 1.24, "nearest_neighbours_A": {"S": [2.26, 2.32, 2.4], "Ti": [2.65, 2.69, 2.74]}}, {"hop": "climbed", "top_eV": 0.25, "images_height_A": [1.24, 0.95, 0.6, 0.17, -0.41, -0.92], "images_eV": [-0.12, -0.09, -0.07, 0.06, 0.26, 0.14], "images_cell_moment_muB": [2.0, 2.0, 2.0, 2.0, 2.0, 1.9]}, {"minimum_eV": 0.14, "height_A": -0.92, "nearest_neighbours_A": {"S": [2.44, 2.5], "Ti": [2.49, 2.56, 2.95]}}, {"hop": "a copy of another by symmetry", "top_eV": 0.22, "images_height_A": [-0.92, -1.06, -1.17, -1.55, -1.7, -1.73], "images_eV": [0.14, 0.21, 0.23, 0.05, -0.13, -0.24], "images_cell_moment_muB": [1.9, 2.0, 2.0, 2.0, 4.0, 4.0]}, {"minimum_eV": -0.24, "height_A": -1.73, "nearest_neighbours_A": {"S": [2.37, 2.54], "Ti": [2.56, 2.69]}}, {"hop": "a copy of another by symmetry", "top_eV": 0.33, "images_height_A": [-1.73, -1.63, -1.47, -1.37, -1.19], "images_eV": [-0.24, 0.03, 0.34, 0.02, 0.0], "images_cell_moment_muB": [4.0, 4.0, 4.0, 2.0, 2.0]}, {"minimum_eV": 0.0, "height_A": -1.19, "nearest_neighbours_A": {"S": [2.39, 2.39], "Ti": [2.49, 2.49, 2.82]}}], "crosses_this_far_from_the_axis_A": 0.5}, "structures": {"about": "Cartesian positions in Å, from r²SCAN+rVV10, of the guest and of 24 of the sheet's atoms about its way.", "cell": [[13.645, 0.0, 0.0], [-6.822, 11.817, 0.0], [0.0, 0.0, 17.0]], "empty": ["Ti -1.10 1.92 0.00", "Ti -2.64 4.57 0.00", "S -0.89 3.58 1.48", "S -2.65 2.56 -1.48", "Ti 2.64 -4.57 0.00", "Ti 1.10 -1.92 0.00", "S 2.65 -2.56 1.48", "S 0.89 -3.58 -1.48", "Ti 2.85 1.65 -0.14", "S 4.23 0.52 1.38", "S 2.38 -0.47 -1.25", "Ti 0.89 4.48 -0.01", "S 2.57 3.41 1.38", "S 0.79 2.30 -1.25", "S -0.85 5.42 -1.43", "Ti 4.32 -1.47 -0.01", "S 4.38 2.52 -1.50", "Ti -4.32 1.47 0.01", "S -2.38 0.47 1.25", "S -4.23 -0.52 -1.38", "Ti -0.89 -4.48 0.01", "Ti -2.85 -1.65 0.14", "S -0.79 -2.30 1.25", "S -2.57 -3.41 -1.38"], "landing_from_above": ["Pd -0.41 -0.24 1.23", "Ti -0.98 1.84 -0.02", "Ti -2.64 4.54 -0.02", "S -0.85 3.54 1.44", "S -2.65 2.49 -1.46", "Ti 2.61 -4.55 -0.03", "Ti 1.09 -1.77 -0.02", "S 2.64 -2.50 1.43", "S 0.83 -3.54 -1.46", "Ti 2.75 1.59 -0.18", "S 4.20 0.50 1.33", "S 2.47 -0.51 -1.38", "Ti 0.87 4.50 -0.06", "S 2.54 3.38 1.33", "S 0.80 2.40 -1.38", "S -0.86 5.43 -1.46", "Ti 4.32 -1.50 -0.08", "S 4.32 2.49 -1.50", "Ti -4.26 1.50 0.03", "S -2.63 0.60 1.49", "S -4.15 -0.55 -1.28", "Ti -0.84 -4.44 0.02", "Ti -2.73 -1.58 0.35", "S -0.80 -2.59 1.50", "S -2.55 -3.32 -1.28"], "deepest_minimum": ["Pd 1.46 0.03 1.38", "Ti -1.08 1.68 0.23", "Ti -2.61 4.47 0.11", "S -0.83 3.49 1.57", "S -2.64 2.39 -1.25", "Ti 2.63 -4.62 -0.10", "Ti 1.42 -1.77 -0.61", "S 2.53 -2.53 1.22", "S 0.84 -3.69 -1.65", "Ti 2.64 1.51 -0.36", "S 3.98 0.41 1.34", "S 2.82 -0.48 -1.80", "Ti 0.84 4.45 -0.01", "S 2.52 3.30 1.32", "S 0.66 2.33 -1.31", "S -0.88 5.36 -1.38", "Ti 4.44 -1.56 -0.09", "S 4.36 2.49 -1.50", "Ti -4.38 1.51 0.28", "S -2.69 0.60 1.73", "S -4.28 -0.46 -1.20", "Ti -0.81 -4.77 -0.20", "Ti -2.89 -1.33 0.34", "S -0.45 -0.71 0.20", "S -2.43 -3.23 -1.06"], "top_of_the_path": ["Pd 0.46 0.41 1.41", "Ti -0.90 1.94 -0.23", "Ti -2.62 4.56 -0.08", "S -0.85 3.54 1.33", "S -2.66 2.54 -1.55", "Ti 2.61 -4.52 0.03", "Ti 1.04 -1.73 0.22", "S 2.64 -2.51 1.56", "S 0.82 -3.45 -1.32", "Ti 2.66 1.58 -0.23", "S 4.15 0.52 1.38", "S 2.38 -0.54 -1.30", "Ti 0.89 4.55 -0.13", "S 2.48 3.37 1.32", "S 0.89 2.49 -1.58", "S -0.88 5.49 -1.49", "Ti 4.32 -1.48 0.00", "S 4.36 2.49 -1.46", "Ti -4.37 1.56 -0.11", "S -1.94 0.35 1.12", "S -4.15 -0.54 -1.29", "Ti -0.87 -4.45 0.10", "Ti -2.79 -1.72 0.22", "S -0.85 -2.53 1.49", "S -2.54 -3.43 -1.32"]}, "run_times": ["relaxation with r²SCAN+rVV10 in our DFT code (3 atoms): 6 s on 8 vCPUs (AMD EPYC).", "starting structures, relaxed by the learned potential PET-MAD-S 1.6 (46 atoms): 52 s on 4 vCPUs (AMD EPYC).", "r²SCAN+rVV10 relaxations in our DFT code, with searches for lower electronic states, 27 runs (46 to 47 atoms): 158 to 1,404 s each on 16 vCPUs (AMD EPYC, Intel Xeon).", "a search for resting places and paths, by the learned potential PET-MAD-S 1.6 (47 atoms): 231 s on 8 vCPUs (AMD EPYC).", "r²SCAN+rVV10 climbing elastic band in our DFT code, with a search for lower electronic states at its top, 4 runs (47 atoms): 425 to 1,252 s each on 16 vCPUs (AMD EPYC).", "single points in our DFT code, with searches for lower electronic states, by r²SCAN+rVV10, rev-vdW-DF2, RPBE, 6 runs (1 to 47 atoms): 144 to 1,198 s each on 16 vCPUs (AMD EPYC, Intel Xeon 6975P-C).", "HSE06+rVV10 single point in our DFT code, started from r²SCAN+rVV10's, with searches for lower electronic states, 5 runs (1 to 47 atoms): 21 to 84 s each on one H200.", "single points in our DFT code, with searches for lower electronic states, by r²SCAN+rVV10 (46 atoms): 175 s on 16 vCPUs (AMD EPYC).", "r²SCAN+rVV10 relaxation of the solid metal in our DFT code (1 atoms): 17 s on 8 vCPUs (AMD EPYC)."]}